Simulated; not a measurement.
{"formula": "Zn2MnS3", "space_group": "Cc", "property": "lattice thermal conductivity", "of": {"temperature_K": 600}, "method": {"name": "the phonons' Boltzmann equation with three-phonon, four-phonon and isotope scattering but none by spins, and wave-like tunnelling between branches, on forces from r²SCAN", "program": "The DFT code, phono3py 4.13 and FourPhonon 1.3, with our own scripts for the force constants", "known_error": "In our tests near 300 K, some in PBEsol, crystals that were too anharmonic for this method or had imaginary modes came out at 0.3 to 4 times the measured value."}, "notes": ["The crystal is taken as perfectly ordered, and any mixing of its elements on one kind of site, as in a solid solution, would usually lower the conductivity, and greatly if their masses differ widely.", "An element's sites are numbered in the order in which the structure lists them.", "Wavevectors q are in the reciprocal axes of the conventional cell.", "The remaining notes are on the crystal's structure and ground state.", "r²SCAN can choose the wrong magnetic order, or give one to a crystal that really has none."], "caution": "Some of these results are doubtful; see the notes after them.", "values": {"conductivity_W_per_m_K": null}, "structure": {"cell": {"a": 6.68, "b": 11.579, "c": 6.645, "beta": 109.29}, "sites": [["Zn", "4a", 0.0001, 0.0836, -0.0002], ["Zn", "4a", 0, 0.2475, 0.5], ["Mn", "4a", 0.501, 0.083, 0.4997], ["S", "4a", 0.1185, 0.0822, 0.3723], ["S", "4a", 0.1286, 0.2463, 0.8732], ["S", "4a", 0.1298, 0.412, 0.3804]], "relaxed_in": "r²SCAN", "starting_structure": "a calculated one from the Alexandria database"}, "ground_state": {"method": "r²SCAN", "program": "dft", "energy_above_hull_meV_per_atom": 13, "magnetic_order": "antiferromagnetic"}, "notes_on_the_results": {"notes": ["The conductivity isn't settled, since in displacements as large as thermal motion's at 600 K the cubic forces are 30.2% of the harmonic ones, and we trust force constants of the lattice at rest only up to 30%. Its phonons' widths are on average 4.2% of their frequencies. The fitted force constants give no imaginary phonon.", "The solution itself came to 8.87 W/(m K), as a mean over directions. That and the figures below may be far off, and count as no values. In our tests, crystals that were too anharmonic mostly came out at 0.4 to 0.9 times their measured conductivities, but CuI at 4 times. The force constants were fitted to the forces in 70 randomly displaced supercells, with Born charges found by perturbation theory with PBEsol+U, on the crystal as relaxed in that, with a U of 3.9 eV on Mn.", "By direction, the solution came to 9.23 W/(m K) along a, 8.41 along b and 9.08 along c.", "The forces are those of the antiferromagnetic state that was calculated, at 0 K. Its spins then have less symmetry than the crystal, so the fit averages the force constants over their domains, and misses the harmonic forces by 0.7%. Heat that the spins carry is left out, and so is their scattering of phonons. That scattering would lower the lattice's part, above all where the spins are disordered. In our test at 300 K, MnF₂, MnO and MnTe, and NiO and Fe₂O₃ with a U, came out at 0.7 to 1.4 times their measured conductivities, but Cr₂O₃ at 3.4 times.", "The heat capacity is 2.00 MJ/(m³ K). In displacements as large as classical thermal motion's, the cubic forces are 30% of the harmonic ones. The strongest bonds set that figure, which says little of a loosely held atom. Over all the modes, most of which carry little heat, the phonons' widths are on average 4.2% of their frequencies. Four-phonon collisions make 34% of the scattering of those that carry the heat.", "Half of the heat is carried by phonons below 49 cm⁻¹, and nine tenths below 90, in a spectrum that reaches 339 and whose widest gap runs from 210 to 271. Half is carried by free paths of over 100 nm, in modes that hold 0.84% of the heat capacity. Half is carried by phonons that are faster than 2.7 km/s, and half by those that live longer than 36 ps. These medians follow whichever modes still carry the heat, so more scattering can raise them.", "By frequency, in steps of 20 cm⁻¹ from zero, the shares of the heat are 8, 28, 34, 18, 3, 2 and 3%, with 4% above 140. By branch, counted from the lowest at each wavevector, the first 6 carry 30, 30, 24, 3, 2 and 1%, and the other 30 together 10%.", "These are the 8 modes with the largest shares of the heat on this mesh of 810 wavevectors, each with its number of equivalent wavevectors, its frequency, speed and lifetime, and their joint share: branch 3 at q = (0, 1/5, 0), ×2, 31 cm⁻¹, 5.3 km/s, 98 ps, 2.5%; branch 3 at q = (1/9, 1/5, 0), ×4, 43 cm⁻¹, 5.2 km/s, 57 ps, 2.3%; branch 3 at q = (0, 1/5, 1/9), ×4, 43 cm⁻¹, 5.2 km/s, 54 ps, 2.2%; branch 3 at q = (1/9, 1/5, −1/9), ×4, 50 cm⁻¹, 5.5 km/s, 45 ps, 2.0%; branch 3 at q = (0, 0, 1/9), ×2, 33 cm⁻¹, 5.6 km/s, 69 ps, 1.9%; branch 3 at q = (1/9, 0, 0), ×2, 34 cm⁻¹, 5.8 km/s, 63 ps, 1.8%; branch 3 at q = (1/9, 0, −1/9), ×2, 34 cm⁻¹, 4.9 km/s, 75 ps, 1.6%; branch 1 at q = (0, 1/5, 1/9), ×4, 20 cm⁻¹, 2.9 km/s, 110 ps, 1.4%. The modes nearest Γ also stand for the longer waves that the mesh misses, so their shares, and those of the lowest frequencies, depend on the mesh. The four-phonon rates are sampled at random, so the lifetime and share of a mode that is scattered mostly that way can be far off.", "It would be 63% higher without four-phonon scattering, 2% higher with one isotope of each element, and 1% higher by relaxation times. Tunnelling between modes gives 3% of it, or 0.30 W/(m K), which is left out of the shares of the heat above. Our own correction for the longest sound waves, which phono3py's mesh samples poorly, gives 12% of the conductivity. In grains of 100 nm, whose walls scatter every phonon, it is 4.56 W/(m K), or 51% as much. That includes 0.30 W/(m K) of tunnelling, which was calculated again with the walls' scattering added to the modes' widths. Of the heat in those grains, tunnelling aside, half is carried below 59 cm⁻¹ and nine tenths below 129, and the lowest three branches carry 71%. With tunnelling, the conductivity within such a grain is 4.69 W/(m K) along a, 4.32 along b and 4.72 along c. Tunnelling isn't calculated again for the mean values without four-phonon scattering and with one isotope of each element, but is held at 0.30 W/(m K).", "By the fitted force constants, the lowest optical mode at Γ is 68 cm⁻¹, moving the atoms mostly along a, with 56% of its kinetic energy on Zn (31% on Zn1 and 25% on Zn2), 26% on S (11% on S3) and 18% on Mn; and the lowest mode of the waves that double the cell, at q = (0, 0, 1/2), is 53 cm⁻¹, with 50% of its kinetic energy on Zn (25% on Zn2 and 25% on Zn1), 30% on S (11% on S3) and 21% on Mn. A mode can be low because its atoms are heavy, so these shares needn't show which atom is held most loosely.", "At 600 K its phonons are strongly damped. Heat then also shifts their frequencies, which is left out, and can change the value by a third or more. This cell is nearly made up of copies of a smaller one, whose branches it folds together, so tunnelling's share isn't settled. In our test, on structures that a learned potential relaxed and with its forces, practically pure MgO, Si and AlN in cells of 16 to 64 atoms got 11 to 25% less conductivity than in their own cells, and up to 22% of it counted as tunnelling, against under 1%.", "A separate calculation of its harmonic spectrum, by frozen waves, found no imaginary mode at its own wavevectors.", "The remaining notes are on the crystal's structure and ground state.", "Without a U, the gap in r²SCAN of a compound with moments on an open d shell can be several times too narrow."]}, "run_times": {"this_property": ["Drawing of randomly displaced supercells: 2 s on 4 vCPUs (AMD EPYC).", "r²SCAN single point, 74 runs (spin-polarised): from 15 s (72 atoms, 4 k-points) to 98 s (120 atoms, 2×2×2 k-mesh) on 16 vCPUs (AMD EPYC), summing to 62 min.", "PBEsol+U single point, 2 runs (24 atoms, spin-polarised): 16 s (24 k-points) and 29 s (96 k-points) on 16 vCPUs (AMD EPYC).", "PBEsol+U relaxation (24 atoms, 24 k-points, spin-polarised, 4 steps): 19 s on 16 vCPUs (AMD EPYC).", "PBEsol+U single point with band energies, 2 runs (24 atoms, 96 k-points, spin-polarised): 32 s (bands at 7 k-points) and 80 s (bands at 103 k-points) on 16 vCPUs (AMD EPYC).", "PBEsol+U DFPT permittivity and Born charges with their ground state (24 atoms, 32 k-points, further k-points of its own for the field's response, spin-polarised): 1.9 min on 16 vCPUs (AMD EPYC).", "phono3py and FourPhonon, phonon Boltzmann transport with three-phonon scattering and randomly sampled four-phonon processes, after a fit of force constants to given forces (12 atoms, 810 three-phonon q-points): 7.4 min on 16 vCPUs (Intel Xeon).", "Together these used 20 vCPU-hours."]}}